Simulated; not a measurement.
{"property": "binding of a point defect to a dislocation", "host": "ZnSe", "host_structure": "zinc-blende", "dislocation": "30° Shockley partial", "burgers_vector": "1/6⟨112⟩, 2.31 Å long", "line": "⟨110⟩", "glide_plane": "{111}", "core": "Se core", "form": "a bonding that the learned potential proposed", "defect": "interstitial Cu", "series": ["Interstitials at the 30° Shockley partial (Se core) in ZnSe, by defect", "Interstitial Cu at the dislocations of ZnSe, by dislocation"], "definition": "The defect's energy in the perfect crystal less that at its best place found at the core, each over the same cell without it, so that a positive value means attraction. The defect is defined by the atoms added and removed, and may take any shape. The main value has the Fermi level at the middle of each method's own gap, and on each side the charge that HSE06 makes stable there, among those found. The cores' own bands keep their filling.", "cell": "A periodic cell of 576 atoms, 16.0 Å long along the line, has two straight dislocations of opposite sign, joined by a ribbon of intrinsic stacking fault. Each lies 19 Å from the nearest other, and the cell was strained to cancel its mean stress, except along the line. The two cores are chemically unlike, and can carry opposite charges, which shifts each one's electrostatic potential. One dislocation takes the defect.", "method": "Plane-wave PAW DFT in our DFT code, at 0 K, with no vibrations or spin–orbit coupling. Every run has a cutoff of 330 eV (the middle of its fade, and below the program's default for many elements), with our DFT code's larger frozen core for Se, and Gaussian smearing of 0.01 eV. r²SCAN relaxed the structures, at its own lattice. The values in HSE06 and a dielectric-dependent r²SCAN hybrid (15.6% exact exchange, which is 1/ε∞ in r²SCAN) are single points on those. Each supercell's energy follows our DFT code's search for lower electronic states, magnetic ones included. The reference is a perfect supercell of 576 atoms with the same length along the line. Forces are under 0.02 eV/Å, at the k-point (¼, ¼, ¼). Charged cells have Kumagai and Oba's correction, with r²SCAN's static permittivity (a mean of 9.5), and the two cells are aligned by the potential at the atoms farthest from the cores. A charge counts only where our own test finds its carriers bound to the defect, and not spread through the cell or along a core. A carrier that only a hybrid's own relaxation would trap is missed.", "search": "At the core the learned potential PET-MAD made 96 relaxations, from unlike hollows and other places and from random leaps. At each charge of the main search another learned potential relaxed 76 starts. In 152 more in all, the interstitial had changed places with a near atom. DFT relaxed 19 structures: the lowest of those, and at other charges its own lowest. The perfect crystal was searched likewise, with 7 in DFT.", "known_errors": "This kind of calculation missed its small check against measurements. In Si, r²SCAN binds neutral O 44% and neutral B 90% more strongly than measured, and neutral Au 53% more weakly, though measurements average over sites. A weaker check of sites, mostly against images of nitride alloys, passed with 9 of 10: in eight cases in GaN, AlN and diamond (four from one experiment) r²SCAN puts the solute on the observed side of the core, as its size alone would, and in GaN it picks the dislocation that gathers more Al, but not the one that gathers more Mg. Binding energies in other hosts, and the charge levels, are unchecked. In 15 repeats, a cell with 1.8 times the atoms changed r²SCAN's binding by 0.025 eV (3%) on average, and by up to 0.08 eV (20%) for a charged dopant in GaAs. In 5, a longer line changed it by 0.016 eV (1%) on average. In 29 random cases, two searches from different seeds, one twice as wide and neither with exchanges of atoms, gave main values within 0.05 eV in 25. For a vacancy and an interstitial in SiC they differed by 0.6 and 0.7 eV (19 and 66%). In 6 cases the energy at some charge differed by over 0.1 eV, so the other charges and the levels are less sure. On 67 bindings in 14 semiconductors, r²SCAN in VASP differed by 0.024 eV (2%) on average, and at most by 0.18 eV (43%), for Cu in InP. That leaves out five in which VASP ended in another spin state, and those in which it gave no value. In 58 tests of r²SCAN, PBEsol and RPBE on small cells, these settings gave forces within 0.5% of those at 600 eV with the default cores.", "doubts": ["A charged defect's binding here includes the electrostatic potential of a charged line, which depends on the distance to the other core, and in a real crystal on its screening.", "Some of these results are doubtful; see the notes after them."], "charge": {"at_the_core": 1, "in_the_perfect_crystal": 1}, "binding_energy_eV": {"r²SCAN": 1.58, "HSE06": 1.54, "dielectric-dependent r²SCAN hybrid": 1.61}, "agreement": "All find attraction. They span 0.07 eV, or 4% of their mean size.", "by_charge": {"+3": {"r²SCAN at the core": "2 Se + 1 Zn at 2.28–2.67 Å, 0.0 μB, but not stable while the clean core is neutral, so the core itself may hold these carriers", "r²SCAN in the perfect crystal": "leaves holes in a band"}, "+2": {"r²SCAN at the core": "2 Se + 1 Zn at 2.27–2.70 Å, 1.0 μB, but not stable while the clean core is neutral, so the core itself may hold these carriers", "r²SCAN in the perfect crystal": "not calculated"}, "+1": {"r²SCAN at the core": "2 Se + 1 Zn at 2.25–2.60 Å, 0.0 μB", "r²SCAN in the perfect crystal": "4 Se + 6 Zn at 2.49–2.91 Å, 0.0 μB", "binding_eV": {"r²SCAN": 1.58, "HSE06": 1.54}}, "0": {"r²SCAN at the core": "leaves electrons in a band", "r²SCAN in the perfect crystal": "leaves electrons in a band"}, "−1": {"r²SCAN at the core": "not calculated", "r²SCAN in the perfect crystal": "leaves electrons in a band"}}, "charge_levels": {"about": "Transitions between the charges that count, in eV above the perfect crystal's valence edge, so with no shallow, hydrogen-like ones. HSE06 has only the charges that r²SCAN makes stable, or nearly so, in or near its gap, at the core or in the crystal. The core's are given only within the window in which the clean core stays neutral, as judged by the clean array's bands and by opening or forming a bond to trap two carriers, with like trials of one. Here it's narrowed by a deeper trap, which separate runs found by relaxing a guest's charged form without the guest.", "r²SCAN": {"crystal's_gap": 1.88, "in_the_perfect_crystal": "none found", "window": [0.73, 1.77], "at_the_core": "none found", "binding_eV_with_the_Fermi_level_at_the_window's_ends": [1.58, 1.58]}, "HSE06": {"crystal's_gap": 2.42, "in_the_perfect_crystal": "none found", "window": [1.09, 2.31], "at_the_core": "none found", "binding_eV_with_the_Fermi_level_at_the_window's_ends": [1.54, 1.54]}}, "by_place": {"about": "r²SCAN's binding at each unlike place that it relaxed, with the charge +1 there and in the perfect crystal.", "columns": ["x from the core's middle (Å)", "y", "the clean site's volume (% over the crystal's)", "nearest atoms", "binding (eV)"], "rows": [[-2.0, -0.5, 0.3, "2 Se + 1 Zn at 2.25–2.60 Å", 1.58], [-1.9, -0.4, 0.4, "2 Se + 1 Zn at 2.25–2.62 Å", 1.55], [-1.7, -0.4, 0.3, "2 Se + 1 Zn at 2.24–2.53 Å", 1.37]]}, "structures_in_r²SCAN": {"about": "Of the main states. Atoms are given in Å from the guest, with z along the line, and at the core y normal to {111}. The crystal's nearest neighbours are 2.45 Å apart. An interstitial's clean site is the six nearest atoms of the clean cell. A Löwdin charge depends on its basis, and suits only a comparison of the two places.", "clean_core": {"period_ang": 8.01, "in_8.01_ang_of_line": {"rings_of_3_4_5_or_7_atoms": {"4": 1}, "atoms_without_their_four_usual_neighbours": {"Se bonded to 3 Zn": 2}}, "shortest_and_longest_bonds_ang": {"Zn–Se": [2.36, 2.58]}, "least_and_greatest_bond_angle_deg": [85, 134]}, "at_the_core": {"ang_from_the_core's_middle": 2.1, "side": "level with its middle", "clean_site's_Voronoi_volume_percent_over_the_crystal's": 0.3, "electron's_potential_energy_at_the_clean_site_over_the_far_atoms'_eV": 0.67, "nearest_atoms": "2 Se + 1 Zn at 2.25–2.60 Å", "host_atoms_that_moved_over_0.3_bonds": 5, "Lowdin_charge_e": 0.46, "moment_added_to_the_cell_muB": 0.0, "charge_correction_eV": 0.07, "atoms": ["Cu 0.00 0.00 0.00", "Se 0.00 0.03 -2.25", "Se 0.06 0.01 2.26", "Zn -2.08 0.99 -1.20", "Zn 0.07 -2.36 -1.68", "Zn 2.26 1.00 1.97", "Zn 2.23 0.98 -2.11", "Se -3.27 0.18 0.80", "Se 3.37 0.17 -0.06", "Se 1.21 -3.16 0.34", "Zn 0.08 -2.41 2.42", "Zn -2.09 0.98 2.90", "Se -1.72 3.42 -0.81", "Zn -3.34 -2.27 0.65", "Se -2.24 -3.13 -1.39", "Zn 3.48 -2.29 0.13", "Se 1.91 3.40 1.52", "Zn 0.67 4.16 -0.55"]}, "in_the_perfect_crystal": {"nearest_atoms": "4 Se + 6 Zn at 2.49–2.91 Å", "host_atoms_that_moved_over_0.3_bonds": 0, "Lowdin_charge_e": 0.6, "moment_added_to_the_cell_muB": 0.0, "charge_correction_eV": 0.07, "atoms": ["Cu 0.00 0.00 0.00", "Se 0.00 -2.49 0.00", "Se 2.35 0.83 0.00", "Se -1.18 0.83 -2.03", "Se -1.18 0.83 2.03", "Zn 2.36 -1.67 0.00", "Zn -1.19 -1.67 -2.05", "Zn 1.18 1.68 -2.05", "Zn -1.19 -1.67 2.05", "Zn 1.18 1.68 2.05", "Zn -2.37 1.68 0.00"]}}, "notes_on_the_results": {"doubts": ["Atoms over two bonds from the defect moved by up to 1.3 Å, so the core has shifted or been rebuilt, and the value holds for one defect in each 16 Å of line."]}, "run_times": ["r²SCAN relaxation of the host alone in the dipole's cell, with a search for lower electronic states, in our DFT code (576 atoms): 45 s on one H100.", "a search of a defect's sites and shapes, with the learned potential PET-MAD, 2 runs (576 atoms): 380 to 530 s each on 16 vCPUs (AMD EPYC, Intel Xeon).", "r²SCAN relaxation of the defect in the dipole's cell, with a search for lower electronic states, in our DFT code, 19 runs (577 atoms): 60 to 184 s each on one H100.", "relaxations with a learned potential, and not DFT, 13 runs (577 atoms): 6 to 24 s each on one shared H100.", "r²SCAN relaxation of the host after the guest has left, in the dipole's cell, with a search for lower electronic states, in our DFT code, 7 runs (576 atoms): 48 to 70 s each on one H100.", "HSE06 single point of the defect in the dipole's cell, with a search for lower electronic states, in our DFT code, 3 runs (577 atoms): 116 to 124 s each on one H100.", "HSE06 single point of the host alone in the dipole's cell, with a search for lower electronic states, in our DFT code (576 atoms): 102 s on one H100.", "r²SCAN relaxation of carriers that the clean core traps, in the dipole's cell, with a search for lower electronic states, in our DFT code, 7 runs (576 atoms): 47 to 299 s each on one H100.", "HSE06 single point of carriers that the clean core traps, in the dipole's cell, with a search for lower electronic states, in our DFT code, 3 runs (576 atoms): 99 to 110 s each on one H100.", "dielectric-dependent r²SCAN hybrid single point of the defect in the dipole's cell, with a search for lower electronic states, in our DFT code (577 atoms): 157 s on one H100.", "dielectric-dependent r²SCAN hybrid single point of the host alone in the dipole's cell, with a search for lower electronic states, in our DFT code (576 atoms): 134 s on one H100.", "r²SCAN relaxation of the host alone in the perfect supercell, with a search for lower electronic states, in our DFT code (576 atoms): 46 s on one H100.", "r²SCAN relaxation of the defect in the perfect supercell, with a search for lower electronic states, in our DFT code, 7 runs (577 atoms): 58 to 88 s each on one H100.", "HSE06 single point of the defect in the perfect supercell, with a search for lower electronic states, in our DFT code (577 atoms): 120 s on one H100.", "HSE06 single point of the host alone in the perfect supercell, with a search for lower electronic states, in our DFT code (576 atoms): 96 s on one H100.", "dielectric-dependent r²SCAN hybrid single point of the defect in the perfect supercell, with a search for lower electronic states, in our DFT code (577 atoms): 155 s on one H100.", "dielectric-dependent r²SCAN hybrid single point of the host alone in the perfect supercell, with a search for lower electronic states, in our DFT code (576 atoms): 143 s on one H100."]}